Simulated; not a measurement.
{"title": "BH₃(g) → BH₂* + H*, at the two atoms of one dimer (bare Ge and bare Ge) on otherwise H-covered Ge(001)-2×1", "sort": "dissociative adsorption", "process": "epitaxy on Ge from the vapour, or its doping, pretreatment or contamination", "equation": "BH₃(g) → BH₂* + H*", "surface": "H-covered Ge(001)-2×1: rows of dimers, eight to a cell. Each dangling bond bears H, except at the reacting site. The site is the two atoms of one dimer (Ge and Ge), which are bare. What it costs to uncover a site isn't counted. In the equation, * marks a group on the surface.", "molecules": ["borane"], "series": [{"series": "dissociative adsorption, as the crystal changes (reaction: BH₃(g) → BH₂* + H*; face: (001)-2×1; cover of the other sites: H; site: the two atoms of one dimer)", "what_changes": "the crystal", "here": "Ge, at the two atoms of one dimer (bare Ge and bare Ge)"}, {"series": "dissociative adsorption, as the reaction changes (crystal: Ge; face: (001)-2×1; cover of the other sites: H; at the two atoms of one dimer (bare Ge and bare Ge))", "what_changes": "the reaction", "here": "BH₃(g) → BH₂* + H*"}, {"series": "dissociative adsorption, as the cover of the other sites changes (reaction: BH₃(g) → BH₂* + H*; crystal: Ge; face: (001)-2×1; at the two atoms of one dimer (bare Ge and bare Ge))", "what_changes": "the cover of the other sites", "here": "H"}, {"series": "dissociative adsorption, as the face changes (reaction: BH₃(g) → BH₂* + H*; crystal: Ge; cover of the other sites: H)", "what_changes": "the face", "here": "(001)-2×1, at the two atoms of one dimer (bare Ge and bare Ge)"}, {"series": "dissociative adsorption, as the site's atoms change (reaction: BH₃(g) → BH₂* + H*; crystal: Ge; face: (001)-2×1; cover of the other sites: H; site: the two atoms of one dimer)", "what_changes": "the site's atoms", "here": "at the two atoms of one dimer (bare Ge and bare Ge)"}], "method": {"slab": "The slab has 7 atomic layers, and was built at the bulk's r²SCAN+rVV10 lattice constants. Its lowest two layers are held, as is the underside's ending of H. The top's reconstruction and cover were chosen, and weren't tested against others. For this record DFT relaxed all but the 64 held atoms of the slab's 158 (Ge₁₁₂H₄₆), in a periodic cell of 16.00 by 16.00 Å at 90° (2.56 nm²) that is 25 Å high.", "dft": "Plane-wave PAW DFT in our DFT code, with a cutoff of 510 eV (around which the plane waves fade out), the single k-point (0.25, 0.25), Gaussian smearing of 0.02 eV and a dipole correction. Each gas is one molecule in a box, at the same cutoff. Structures were converged on r²SCAN+rVV10's own forces, to 0.03 eV/Å unless a doubt says otherwise, by our optimiser, in which a learned potential only chooses the next point. Each energy is then a single point with a search for lower electronic states, magnetic ones included. The values in HSE06-D3(BJ), rev-vdW-DF2 and RPBE are such single points on r²SCAN+rVV10's structures, and not those methods' own minima or saddles. RPBE has no dispersion term, so can put a state that dispersion binds, as it does a large adsorbed molecule, far too high. The values on a finer k-mesh are single points on the same structures. VASP 6.6.1 repeated r²SCAN+rVV10's single points, with its own PAW datasets and a cutoff of 600 eV.", "search": "Paths were searched with the potential PET-MAD (PET-MAD-S 1.6, learned from r²SCAN without spin), with D3(BJ) added. From 2 choices of reacting atoms it relaxed 107 poses with the bonds half made, tried to climb from 13 of them to saddles, and drove the bonds from 10 other starts, and found 6 paths, repeats included. 4 of the lowest paths were then tried in DFT. The record gives one that runs downhill from the gas if there is one, and otherwise the lowest, preferring those without side reactions. Each saddle has a negative curvature in DFT, and was followed down on both sides. A lower path, or another reaction altogether, may exist. Any barrier between the gas and the path's start wasn't searched for in DFT.", "clusters": "A value “on a cluster” is the slab's in HSE06-D3(BJ), plus the named method's less HSE06-D3(BJ)'s on H15BGe9, which is cut from each structure around the reacting atoms, with H on its 12 cut bonds. A gas is its own cluster. Those runs are our DFT code's, all-electron and scalar-relativistic, with the functionals in x2c-TZVPPall with added diffuse functions, and with no counterpoise correction. Whatever the cluster leaves out, such as most of a molecule's binding by dispersion, stays the hybrid's. As a test of the cut, the change from r²SCAN+rVV10 to HSE06-D3(BJ) in the reaction energy differs by 0.01 eV between cluster and slab, or 1% of that value.", "zero_point_terms": "They are harmonic, from the vibrations of 10 atoms at and around the reacting bonds, with all the others held. Each is for r²SCAN+rVV10's own states, and needn't suit a method whose value is between others.", "warnings": "The optimiser's points go through the program's interface for dynamics, which can warn of a trajectory's energy whenever the search jumps to an unrelated structure. A real change of electronic state at a given structure shows against its single point, and is then listed as a doubt."}, "known_errors": ["This sort of step missed our check against measurements. Against 3 measured activation energies of hydrides' and HCl's sticking on Si(001) and Ge(001), with zero-point terms added and the lowest of our mechanisms for each, r²SCAN+rVV10 was off by 0.33 eV on average (98% of their mean size), and too low in each. On the same structures the error was 0.26 eV (77%) in HSE06-D3(BJ), 0.21 eV (62%) in rev-vdW-DF2, 0.19 eV (57%) in RPBE. An apparent activation energy of sticking is only a rough measure of the saddle's energy from the gas.", "In 94 random steps of this kind, a second search with two to four times the tries found a path more than 0.1 eV lower, or one with no barrier, in 6, where barriers averaged 1.0 eV. Six slower ones hadn't ended, and neither search can find a mechanism that wasn't among its routes.", "On our structures, mostly of non-metals, VASP's single points repeated 133 of r²SCAN+rVV10's barriers to 0.008 eV on average (1% of their mean size), and 159 reaction energies to 0.012 eV (1%). A finer k-mesh moved such values by under 0.01 eV on average (under 1%), and by 0.17 eV at most.", "Energies are electronic ones, extrapolated to no smearing, with no zero-point, thermal or entropy terms and no spin–orbit coupling. They hold for this slab and coverage, and the slab's size wasn't varied for this case."], "doubts": ["Some of these results are doubtful; see the notes after them."], "reacting_bonds": {"site_and_mechanism": "BH₂ goes to a surface Ge atom and H to the other", "bonds_to_form": ["B159–Ge12", "H160–Ge11"], "bonds_to_break": ["B159–H160"]}, "outcome": "One saddle was found on the path.", "values": [{"quantity": "barrier", "definition": "The energy of the saddle less that of the path's start.", "eV": {"r²SCAN+rVV10": 0.09, "HSE06-D3(BJ)": 0.09, "rev-vdW-DF2": 0.12, "RPBE": 0.12, "ωB97M-V on a cluster": 0.02, "r²SCAN+rVV10 on a finer k-mesh": 0.09, "r²SCAN+rVV10 in VASP": 0.08}, "agreement": "The slab's 3 methods with dispersion span 0.03 eV.", "zero_point_term_to_add_eV": {"r²SCAN+rVV10": -0.05}}, {"quantity": "saddle's energy from the gas", "definition": "The energy of the saddle less that of the reactants apart. It's negative where the saddle lies below the gas's level.", "eV": {"r²SCAN+rVV10": -1.48, "HSE06-D3(BJ)": -1.46, "rev-vdW-DF2": -1.12, "RPBE": -0.82, "ωB97M-V on a cluster": -1.37, "r²SCAN+rVV10 on a finer k-mesh": -1.48, "r²SCAN+rVV10 in VASP": -1.47}, "agreement": "The slab's 3 methods with dispersion agree on the sign, and span 0.36 eV, or 24% of r²SCAN+rVV10's value. RPBE, without dispersion, has the same sign as r²SCAN+rVV10.", "zero_point_term_to_add_eV": {"r²SCAN+rVV10": 0.04}}, {"quantity": "reverse barrier", "definition": "The energy of the saddle less that of the path's end.", "eV": {"r²SCAN+rVV10": 0.28, "HSE06-D3(BJ)": 0.31, "rev-vdW-DF2": 0.32, "RPBE": 0.3, "ωB97M-V on a cluster": 0.26, "r²SCAN+rVV10 on a finer k-mesh": 0.28, "r²SCAN+rVV10 in VASP": 0.27}, "agreement": "The slab's 3 methods with dispersion span 0.04 eV, or 14% of r²SCAN+rVV10's value.", "zero_point_term_to_add_eV": {"r²SCAN+rVV10": -0.03}}, {"quantity": "adsorption energy", "definition": "The energy of the path's start less that of the reactants apart. It's negative where the gas binds. In that state Ge12–B159 formed already, though none of the step's bonds has parted. Only places near the reacting sites were searched.", "eV": {"r²SCAN+rVV10": -1.57, "HSE06-D3(BJ)": -1.55, "rev-vdW-DF2": -1.24, "RPBE": -0.94, "ωB97M-V on a cluster": -1.39, "r²SCAN+rVV10 on a finer k-mesh": -1.57, "r²SCAN+rVV10 in VASP": -1.54}, "agreement": "The slab's 3 methods with dispersion agree on the sign, and span 0.33 eV, or 21% of r²SCAN+rVV10's value. RPBE, without dispersion, has the same sign as r²SCAN+rVV10.", "zero_point_term_to_add_eV": {"r²SCAN+rVV10": 0.08}}, {"quantity": "reaction energy", "definition": "The energy of the path's end less that of the reactants apart. It's negative where the step releases energy. The product is the minimum in which this path ends, and may not be the lowest.", "eV": {"r²SCAN+rVV10": -1.76, "HSE06-D3(BJ)": -1.77, "rev-vdW-DF2": -1.44, "RPBE": -1.12, "ωB97M-V on a cluster": -1.63, "r²SCAN+rVV10 on a finer k-mesh": -1.77, "r²SCAN+rVV10 in VASP": -1.73}, "agreement": "The slab's 3 methods with dispersion agree on the sign, and span 0.33 eV, or 19% of r²SCAN+rVV10's value. RPBE, without dispersion, has the same sign as r²SCAN+rVV10.", "zero_point_term_to_add_eV": {"r²SCAN+rVV10": 0.06}}], "rate_constants": {"about": "log₁₀ of rates in s⁻¹ over one saddle at one site, by harmonic transition-state theory. Each takes its method's energies, and r²SCAN+rVV10's quantum vibrations of the atoms that the zero-point terms cover, with those under 50 cm⁻¹ raised to that. The spread is that of the methods with dispersion. It isn't the whole error, since tunnelling, other paths, anharmonic motion and the other atoms' entropy are left out. None is given where a barrier is too low for the theory, or from a molecule that the method binds by under 3kT. They haven't been checked against measurements, and aren't rates of growth or etching.", "tables": [{"of": "From the path's start over the saddle. The molecule can desorb instead, so this doesn't rank gases by how readily they react.", "rates": [{"celsius": 300, "log10_per_second": {"r²SCAN+rVV10": null, "HSE06-D3(BJ)": null, "rev-vdW-DF2": 12.1, "RPBE": 12.1, "ωB97M-V on a cluster": null}}]}, {"of": "Backwards from the path's end over the saddle.", "rates": [{"celsius": 300, "log10_per_second": {"r²SCAN+rVV10": 10.6, "HSE06-D3(BJ)": 10.4, "rev-vdW-DF2": 10.2, "RPBE": 10.5, "ωB97M-V on a cluster": 10.8}, "spread_in_decades": 0.6}, {"celsius": 400, "log10_per_second": {"r²SCAN+rVV10": 11.0, "HSE06-D3(BJ)": 10.8, "rev-vdW-DF2": 10.6, "RPBE": 10.8, "ωB97M-V on a cluster": 11.1}, "spread_in_decades": 0.5}, {"celsius": 500, "log10_per_second": {"r²SCAN+rVV10": 11.2, "HSE06-D3(BJ)": 11.1, "rev-vdW-DF2": 10.9, "RPBE": 11.1, "ωB97M-V on a cluster": 11.4}, "spread_in_decades": 0.5}]}]}, "states": {"about": "All of these are r²SCAN+rVV10's, unless a key names another method. An atom's number is its place in the cell, and a bonded neighbour is any atom within about 1.3 times the sum of the covalent radii, which at a saddle can be a mere contact. Energies count from the surface before the step, with any arriving gas far away. An imaginary wavenumber is from DFT's curvature along a direction that the optimiser's model gave, so its size is a lower limit. Stiff vibrations are the harmonic ones above 1300 cm⁻¹, of the atoms around the reacting bonds alone. Bader's charges are left out where their basins were doubtful, and on a slab with covalent bonds between like atoms, where their signs can mislead. Löwdin's are on another scale, and are too positive by the electrons that their orbitals miss, as their mean shows. A slab's gap and edges are those of the whole thin slab at its k-points, surface states and underside included, so they aren't the material's own. Those points omit Γ, so they can overstate even the slab's gap, and serve only to compare states. Where a molecule has no bound empty level, its LUMO is a state of its box. The dipole is the whole cell's, and is positive where its positive end is on top.", "in_order": [{"state": "the surface before the step", "is": "a minimum", "bonded_neighbours_Å": {"Ge11": "Ge23 2.43, Ge27 2.44, Ge12 2.50", "Ge12": "Ge11 2.50, Ge28 2.52, Ge24 2.52"}, "loewdin_charges_e": {"Ge11": 0.21, "Ge12": -0.1, "mean of all atoms": 0.03}, "gap_eV": {"r²SCAN+rVV10": 1.12, "HSE06-D3(BJ)": 1.5}, "band_edges_from_the_vacuum_eV": {"r²SCAN+rVV10": {"highest_filled": -5.08, "lowest_empty": -3.97}, "HSE06-D3(BJ)": {"highest_filled": -5.24, "lowest_empty": -3.74}}, "dipole_e_Å": 0.15}, {"state": "the arriving gas", "is": "a molecule of BH₃", "lengths_Å": {"B159–H160": 1.19}, "stiff_vibrations_per_cm": [2560, 2691, 2692], "bonded_neighbours_Å": {"B159": "H161 1.19, H162 1.19, H160 1.19", "H160": "B159 1.19"}, "loewdin_charges_e": {"B159": 0.02, "H160": 0.06, "mean of all atoms": 0.05}, "homo_lumo_gap_eV": {"r²SCAN+rVV10": 6.27, "HSE06-D3(BJ)": 7.17}}, {"state": "the path's start", "is": "a minimum", "energy_eV": -1.57, "lengths_Å": {"B159–Ge12": 2.12, "H160–Ge11": 1.71, "B159–H160": 1.39}, "stiff_vibrations_per_cm": [1400, 1540, 2527, 2633], "bonded_neighbours_Å": {"Ge11": "H160 1.71, B159 2.36, Ge23 2.44, Ge27 2.44, Ge12 2.49", "Ge12": "B159 2.12, Ge28 2.45, Ge24 2.45, Ge11 2.49", "B159": "H162 1.20, H161 1.20, H160 1.39, Ge12 2.12, Ge11 2.36", "H160": "B159 1.39, Ge11 1.71"}, "loewdin_charges_e": {"Ge11": 0.24, "Ge12": 0.1, "B159": -0.44, "H160": 0.1, "mean of all atoms": 0.03}, "gap_eV": {"r²SCAN+rVV10": 1.79, "HSE06-D3(BJ)": 2.18}, "dipole_e_Å": 0.05, "other_bonds_since_the_reactants": "Ge11–B159 formed"}, {"state": "the saddle", "is": "a saddle", "energy_eV": -1.48, "lengths_Å": {"B159–Ge12": 2.04, "H160–Ge11": 1.59, "B159–H160": 1.85}, "angles_deg": {"H160–B159–Ge12": 108, "B159–H160–Ge11": 92}, "imaginary_wavenumber_per_cm": 394, "stiff_vibrations_per_cm": [1871, 2558, 2666], "bonded_neighbours_Å": {"Ge11": "H160 1.59, Ge27 2.44, Ge23 2.44, Ge12 2.55, B159 2.47", "Ge12": "B159 2.04, Ge28 2.44, Ge24 2.44, Ge11 2.55", "B159": "H162 1.19, H161 1.19, Ge12 2.04, Ge11 2.47", "H160": "Ge11 1.59"}, "loewdin_charges_e": {"Ge11": 0.15, "Ge12": 0.13, "B159": -0.33, "H160": 0.04, "mean of all atoms": 0.03}, "gap_eV": {"r²SCAN+rVV10": 1.81, "HSE06-D3(BJ)": 2.2}, "dipole_e_Å": 0.09}, {"state": "the path's end", "is": "a minimum", "energy_eV": -1.76, "lengths_Å": {"B159–Ge12": 2.0, "H160–Ge11": 1.55, "B159–H160": 2.97}, "stiff_vibrations_per_cm": [2002, 2494, 2573], "bonded_neighbours_Å": {"Ge11": "H160 1.55, B159 2.14, Ge23 2.44, Ge27 2.44", "Ge12": "B159 2.00, Ge24 2.42, Ge28 2.42", "B159": "H161 1.20, H162 1.20, Ge12 2.00, Ge11 2.14", "H160": "Ge11 1.55"}, "loewdin_charges_e": {"Ge11": 0.26, "Ge12": 0.41, "B159": -0.61, "H160": -0.03, "mean of all atoms": 0.03}, "gap_eV": {"r²SCAN+rVV10": 1.36, "HSE06-D3(BJ)": 1.76}, "dipole_e_Å": -0.01, "other_bonds_since_the_reactants": "Ge11–B159 formed, and Ge11–Ge12 parted"}]}, "structures": {"about": "Positions in Å of the reacting groups and the atoms that hold them, with the vacuum along +z. The slab is periodic in its plane, so two bonded atoms may be printed a cell apart. The minima and saddles are r²SCAN+rVV10's.", "the path's start": "Ge11 8.94 8.00 15.04; Ge12 11.40 8.00 15.43; Ge23 8.12 5.92 14.07; Ge24 11.87 6.00 14.09; Ge27 8.12 10.08 14.07; Ge28 11.87 10.00 14.09; B159 10.09 8.00 17.10; H160 8.76 8.00 16.74; H161 10.13 9.05 17.68; H162 10.13 6.96 17.68", "the saddle": "Ge11 8.82 8.00 15.18; Ge12 11.37 8.00 15.38; Ge23 8.12 5.95 14.07; Ge24 11.87 5.99 14.08; Ge27 8.12 10.05 14.07; Ge28 11.87 10.01 14.08; B159 10.33 8.00 17.14; H160 8.53 8.00 16.74; H161 10.20 9.05 17.69; H162 10.20 6.96 17.70", "the path's end": "Ge11 8.29 8.00 15.51; Ge12 11.44 8.00 15.33; Ge23 8.07 6.03 14.10; Ge24 11.94 5.99 14.07; Ge27 8.07 9.97 14.09; Ge28 11.94 10.01 14.07; B159 10.04 8.00 16.75; H160 7.08 8.00 16.48; H161 9.97 9.04 17.35; H162 9.97 6.96 17.35"}, "notes_on_the_results": {"doubts": ["By the path's end, Ge11–Ge12 parted too. The equation doesn't show that, and the energies include it."]}, "run_times": ["relaxations with the learned potential PET-MAD and D3(BJ) (158 atoms): 27 s on 8 vCPUs (Intel Xeon).", "search for the step's paths with the learned potential PET-MAD and D3(BJ) (162 atoms): 5,122 s on 16 vCPUs (AMD EPYC).", "r²SCAN+rVV10 relaxation in our DFT code, with the learned potential PET-MAD choosing the steps, 3 runs (158 to 162 atoms): 154 to 440 s each on 16 vCPUs (AMD EPYC, Intel Xeon).", "r²SCAN+rVV10 single point in our DFT code, with a search for lower electronic states, 6 runs (158 to 162 atoms): 223 to 396 s each on 16 vCPUs (AMD EPYC).", "r²SCAN+rVV10 relaxation of a molecule in our DFT code, with the learned potential PET-MAD choosing the steps (4 atoms): 18 s on 8 vCPUs (AMD EPYC).", "r²SCAN+rVV10 single point of a molecule in our DFT code, with a search for lower electronic states, 2 runs (4 atoms): 20 s each on 8 vCPUs (AMD EPYC).", "r²SCAN+rVV10 search for saddles and their ends in our DFT code, with the learned potential PET-MAD choosing the steps (162 atoms): 2,897 s on 16 vCPUs (AMD EPYC).", "rev-vdW-DF2 single point of a molecule in our DFT code, with a search for lower electronic states (4 atoms): 9 s on 8 vCPUs (AMD EPYC).", "RPBE single point of a molecule in our DFT code, with a search for lower electronic states (4 atoms): 6 s on 8 vCPUs (AMD EPYC).", "HSE06-D3(BJ) single point of a molecule in our DFT code, with a search for lower electronic states (4 atoms): 12 s on 8 vCPUs (AMD EPYC).", "rev-vdW-DF2 single point in our DFT code, with a search for lower electronic states (158 atoms): 261 s on 16 vCPUs (AMD EPYC).", "RPBE single point in our DFT code, with a search for lower electronic states (158 atoms): 189 s on 16 vCPUs (AMD EPYC).", "HSE06-D3(BJ) single point in our DFT code, with a search for lower electronic states (158 atoms): 35 s on one H200.", "r²SCAN+rVV10 single point in our DFT code, with a search for lower electronic states (158 atoms): 600 s on 60 vCPUs (Intel Xeon).", "rev-vdW-DF2 single points on 3 structures in our DFT code, with a search for lower electronic states (162 atoms): 701 s on 16 vCPUs (AMD EPYC).", "RPBE single points on 3 structures in our DFT code, with a search for lower electronic states (162 atoms): 789 s on 16 vCPUs (AMD EPYC).", "HSE06-D3(BJ) single points on 3 structures in our DFT code, with a search for lower electronic states (162 atoms): 123 s on one H200.", "r²SCAN+rVV10 single points on 3 structures in our DFT code, with a search for lower electronic states (162 atoms): 2,121 s on 60 vCPUs (Intel Xeon).", "r²SCAN+rVV10 force constants by finite differences in our DFT code, 4 runs (158 to 162 atoms): 1,258 to 2,246 s each on 16 vCPUs (AMD EPYC).", "r²SCAN+rVV10 force constants by finite differences in our DFT code (4 atoms): 39 s on 8 vCPUs (AMD EPYC).", "single points of a molecule or a capped cluster in HSE06-D3(BJ), ωB97M-V, r²SCAN+rVV10, in a triple-zeta basis, in our DFT code, 2 runs (4 to 21 atoms): 3 to 43 s each on 8 vCPUs (AMD EPYC).", "single points of a molecule or a capped cluster in HSE06-D3(BJ), ωB97M-V, r²SCAN+rVV10, in a triple-zeta basis, in our DFT code, 3 runs (25 atoms): 43 to 52 s each on 16 vCPUs (AMD EPYC)."]}